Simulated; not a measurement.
{"formula": "Cu2SO4", "space_group": "Fddd", "property": "Raman spectrum", "method": {"name": "harmonic modes at Γ, from force constants by displacements in r²SCAN+rVV10, and Born charges and Raman tensors by perturbation theory in r²SCAN, with Placzek's formula for a powder's areas at 532 nm and 300 K, off resonance", "program": "The DFT code, with our own scripts for the modes, their symmetries and their areas", "known_error": "In our tests on 40 insulators, half of 110 measured Raman lines were met within 1.4%, and nine in ten within 7%; the line of largest area was the one that is measured strongest in 8 of 10 crystals (whose spectra we took from memory), and no efficiency was set against a measured one."}, "notes": ["Strongest means of largest area. Widths aren't calculated, and a narrow line may stand taller.", "Only a few kinds of bond are examined in naming a mode's motion, so it may also stretch others.", "The remaining notes are on the crystal's structure and ground state.", "r²SCAN binds monovalent Cu in oxides too weakly against divalent Cu and the metal, by about 0.1 eV for each Cu atom in our test against measurement. So it makes Cu₂O unstable against CuO and Cu, though the real one is stable.", "r²SCAN+rVV10 puts Cu's and Ag's filled d levels too high, so such a compound's gap is typically 0.8 to 1.5 eV too narrow, and can close."], "caution": "Some of these results are doubtful; see the notes after them.", "values": {"lines_allowed_by_symmetry": 21, "strongest_line_cm-1": 996, "strongest_line_percent_of_area": 30, "strongest_line_efficiency_1e-9_per_cm_per_sr": 320, "total_efficiency_1e-9_per_cm_per_sr": 1000, "lines": [{"frequency_cm-1": 59, "symmetry": "B3g", "area_percent_of_strongest": 7, "kinetic_energy_and_motion": "Cu 92%"}, {"frequency_cm-1": 70, "symmetry": "B1g", "area_percent_of_strongest": 6, "kinetic_energy_and_motion": "Cu 95%"}, {"frequency_cm-1": 73, "symmetry": "B2g", "area_percent_of_strongest": 19, "kinetic_energy_and_motion": "Cu 58%, O 28%"}, {"frequency_cm-1": 96, "symmetry": "B3g", "area_percent_of_strongest": "<1", "kinetic_energy_and_motion": "O 53%, Cu 35%"}, {"frequency_cm-1": 103, "symmetry": "B2g", "area_percent_of_strongest": 8, "kinetic_energy_and_motion": "Cu 76%, O 24%"}, {"frequency_cm-1": 118, "symmetry": "Ag", "area_percent_of_strongest": 59, "kinetic_energy_and_motion": "Cu 100%"}, {"frequency_cm-1": 122, "symmetry": "B2g", "area_percent_of_strongest": 2, "kinetic_energy_and_motion": "O 76%, Cu 24%; turns SO₄ groups"}, {"frequency_cm-1": 161, "symmetry": "B1g", "area_percent_of_strongest": 3, "kinetic_energy_and_motion": "O 78%, S 21%; shifts SO₄ groups"}, {"frequency_cm-1": 184, "symmetry": "B3g", "area_percent_of_strongest": "<1", "kinetic_energy_and_motion": "O 58%, Cu 25%, S 17%; shifts SO₄ groups"}, {"frequency_cm-1": 229, "symmetry": "B1g", "area_percent_of_strongest": "<1", "kinetic_energy_and_motion": "O 83%; turns SO₄ groups"}, {"frequency_cm-1": 347, "symmetry": "B3g", "area_percent_of_strongest": 1, "kinetic_energy_and_motion": "O 57%, Cu 40%"}, {"frequency_cm-1": 385, "symmetry": "Ag", "area_percent_of_strongest": 4, "kinetic_energy_and_motion": "O 100%; bends SO₄ groups"}, {"frequency_cm-1": 442, "symmetry": "B2g", "area_percent_of_strongest": "<1", "kinetic_energy_and_motion": "Cu 42%, O 33%, S 25%; shifts SO₄ groups"}, {"frequency_cm-1": 533, "symmetry": "Ag", "area_percent_of_strongest": 61, "kinetic_energy_and_motion": "O 100%; bends SO₄ groups"}, {"frequency_cm-1": 604, "symmetry": "B3g", "area_percent_of_strongest": "<1", "kinetic_energy_and_motion": "O 63%, S 29%; bends SO₄ groups"}, {"frequency_cm-1": 612, "symmetry": "B2g", "area_percent_of_strongest": 36, "kinetic_energy_and_motion": "O 84%, S 16%; bends SO₄ groups"}, {"frequency_cm-1": 644, "symmetry": "B1g", "area_percent_of_strongest": 4, "kinetic_energy_and_motion": "O 75%, S 25%; bends SO₄ groups"}, {"frequency_cm-1": 996, "symmetry": "Ag", "area_percent_of_strongest": 100, "kinetic_energy_and_motion": "O 100%; stretches S–O symmetrically"}, {"frequency_cm-1": 1068, "symmetry": "B3g", "area_percent_of_strongest": "<1", "kinetic_energy_and_motion": "O 63%, S 37%; stretches S–O antisymmetrically"}, {"frequency_cm-1": 1108, "symmetry": "B1g", "area_percent_of_strongest": 5, "kinetic_energy_and_motion": "O 60%, S 40%; stretches S–O antisymmetrically"}, {"frequency_cm-1": 1121, "symmetry": "B2g", "area_percent_of_strongest": 14, "kinetic_energy_and_motion": "O 56%, S 44%; stretches S–O antisymmetrically"}], "optical_modes_by_where_symmetry_allows_them": {"Raman": "4Ag + 5B1g + 6B2g + 6B3g", "infrared": "4B1u + 5B2u + 5B3u", "neither Raman nor infrared": "4Au"}, "mean_electronic_permittivity": 3.76}, "structure": {"origin_choice": 2, "cell": {"a": 4.298, "b": 10.918, "c": 14.479}, "sites": [["Cu", "16g", 0.125, 0.125, 0.4303], ["S", "8a", 0.125, 0.125, 0.125], ["O", "32h", 0.0709, 0.2971, 0.4355]], "relaxed_in": "r²SCAN+rVV10", "starting_structure": "a calculated one from the Materials Project"}, "ground_state": {"method": "r²SCAN+rVV10", "program": "dft", "energy_above_hull_meV_per_atom": 86, "magnetic_order": "none"}, "notes_on_the_results": {"notes": ["In the vibration at 996 cm⁻¹, with the largest move of an atom taken as 0.1 Å, the first-order changes of length include +0.10 Å for S–O (1.48 Å long) and −0.07 Å for Cu–O (1.90 Å long).", "With a least direct gap of only 1.60 eV in r²SCAN+rVV10, the Raman strengths are rough, and in our test a gap of 1.2 eV gave ZnO the wrong strongest line. They grow fast as a gap narrows, so any error in the gap shows in them, and a laser of 2.33 eV that is near the real gap, or above it, gives other strengths, by resonance.", "A separate calculation of its harmonic spectrum, by frozen waves, found no imaginary mode at its own wavevectors."]}, "run_times": {"this_property": ["r²SCAN+rVV10 finite-difference Γ-point phonons with their ground state (14 atoms, 160 k-points): 73 s on 16 vCPUs (AMD EPYC).", "r²SCAN DFPT permittivity and Born charges with their ground state (14 atoms, 160 k-points, further k-points of its own for the field's response): 26 s on 16 vCPUs (AMD EPYC).", "r²SCAN DFPT Raman tensors and χ⁽²⁾ with their ground state (14 atoms, 81 k-points, further k-points of its own for the field's response): 2.1 min on 16 vCPUs (AMD EPYC).", "Together these used 60 vCPU-minutes."]}}